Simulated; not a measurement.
{"formula": "Pr3Co11B4", "space_group": "P6/mmm", "property": "magnetic moments under pressure", "method": {"name": "r²SCAN, from cells of slightly less and more volume with the shape and atoms relaxed, at 0 K", "program": "our DFT code", "known_error": "In our tests of r²SCAN on three strongly magnetic metals, the net moment's fall with pressure was within 12% of the measured one in two of them, but three times too small in YFe₂, and in 29 crystals whose d ln m/d ln V was 1 or more, another meta-GGA found no magnetic order in half, and typically differed by a factor of two in the rest; none of those tests used our PAW files with 4f in the core."}, "notes": ["The remaining notes are on the crystal's structure and ground state.", "Pr is calculated as trivalent, with its 4f electrons held in the core, so their moment and levels are left out. Its PAW file is pslibrary's, regenerated with an added f projector that was set by agreement with VASP.", "r²SCAN puts the magnetic metals Cr, Fe and Co too low in energy beside many of their compounds, so one that has been made can seem unstable, most of all where that element is among its competing phases.", "r²SCAN can give a metal moments that are too large, or that the real one lacks, and can choose the wrong order."], "caution": "Some of these results are doubtful; see the notes after them.", "values": {"log_moment_slope_with_log_volume": 1.78, "hydrostatic_bulk_modulus_GPa": 163}, "structure": {"cell": {"a": 5.16, "c": 9.647}, "sites": [["Pr", "1a", 0, 0, 0], ["Pr", "2e", 0, 0, 0.3432], ["Co", "2c", "1/3", "2/3", 0], ["Co", "3g", 0.5, 0, 0.5], ["Co", "6i", 0.5, 0, 0.202], ["B", "4h", "1/3", "2/3", 0.3516]], "relaxed_in": "r²SCAN", "starting_structure": "a measured one from the Crystallography Open Database"}, "ground_state": {"method": "r²SCAN", "program": "our DFT code", "energy_above_hull_meV_per_atom": 90, "magnetic_order_without_4f_moments": "ferromagnetic"}, "notes_on_the_results": {"notes": ["With 2% less and more volume (steps of 0.02 in ln V), and the shape and atoms relaxed, in the same magnetic order, the pressure changes by +3.35 and −3.15 GPa, which is a bulk modulus of 163 GPa. Each 1% of volume changes a by 0.31% and c by 0.37%.", "The integral of the spin density's size, which is 0.82 μB per atom, changes by −4.00% when squeezed and by +3.13% when stretched, so d ln m/d ln V is 1.78. The net moment changes by −0.369 and +0.248 μB per formula unit.", "Its elastic constants didn't settle whether the structure is mechanically stable, and these results are for it with its symmetry kept."]}, "run_times": {"this_property": ["Our DFT code, r²SCAN relaxation in a fixed cell, 5 runs (18 atoms, 500 k-points, spin-polarised): from 35 s (3 steps) to 47 s (4 steps) on 16 vCPUs (AMD EPYC), summing to 3.4 min."]}}